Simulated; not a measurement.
{"formula": "Tl2SrSe2", "space_group": "R-3m", "property": "spin–orbit splittings at the band edges", "method": {"name": "r²SCAN with spin–orbit coupling", "program": "dft", "known_error": "In our tests on 11 semiconductors with no atom heavier than tellurium, r²SCAN's split-off energies were typically 5% under the measured ones (in Carrier and Wei, arXiv:cond-mat/0403409), while its gaps are usually too narrow, and its spin splittings have had only one test against measurement (Sakano et al., arXiv:1205.3005)."}, "notes": ["The bands, and so the gap, were made self-consistent with spin–orbit coupling, with no atom moved.", "The crystal has an inversion, which with time reversal keeps every level twofold, so no band's spins are split.", "The remaining notes are on the crystal's structure and ground state.", "The gap in r²SCAN+rVV10 is typically 20 to 30% too narrow, by our tests.", "With spin–orbit coupling a gap in r²SCAN+rVV10 is usually too narrow, so it needn't be nearer the real one than the gap without."], "structure": {"cell": {"a": 4.404, "c": 27.998}, "sites": [["Tl", "6c", 0, 0, 0.2097], ["Sr", "3a", 0, 0, 0], ["Se", "6c", 0, 0, 0.3972]], "relaxed_in": "r²SCAN+rVV10", "starting_structure": "a calculated one from the Alexandria database"}, "values": {"r²SCAN_gap_without_the_coupling_eV": 1.63, "r²SCAN_gap_with_the_coupling_eV": 1.43, "valence_top_at": "Γ", "conduction_bottom_at": "Γ", "valence_spin_splitting_meV": 0, "valence_spin_splitting_coefficient_α_eV_Å": 0, "conduction_spin_splitting_meV": 0, "conduction_spin_splitting_coefficient_α_eV_Å": 0}, "ground_state": {"method": "r²SCAN+rVV10", "program": "dft", "energy_above_hull_meV_per_atom": 9, "magnetic_order": "none"}, "notes_on_the_results": {"notes": ["Without the coupling, neither edge is a threefold level that lies clear of the other bands, so no split-off energy is given."]}, "run_times": {"this_property": ["r²SCAN single point, 2 runs (5 atoms): 4 s (50 k-points) and 7 s (338 k-points) on 4 vCPUs (Intel Xeon).", "r²SCAN single point with band energies, 5 runs (5 atoms, 50 k-points): from 6 s (bands at 12 k-points) to 15 s (bands at 48 k-points) on 4 vCPUs (Intel Xeon), summing to 45 s.", "r²SCAN+SOC single point with band energies (5 atoms, 50 k-points, with a search for the band edges over many further k-points): 12 s on 16 vCPUs (Intel Xeon).", "Together these used 6.9 vCPU-minutes."]}}